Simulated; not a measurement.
{"material": "amorphous Ga₈₀Sn₂₀ oxide", "family": "amorphous oxide semiconductors", "design": {"base": "Ga", "second": "Sn", "second_percent": 20, "third": null, "third_percent": 0, "fourth": null, "fourth_percent": 0}, "nominal_atomic_percent": {"Ga": 30.77, "O": 61.54, "Sn": 7.69}, "method": "One cell of this glass, which learned potentials quenched from the melt and DFT then relaxed. One cell's values scatter about the glass's. Springs kept the hot anions from pairing. So fast a quench leaves more disorder than a real glass has, and the composition may really crystallise or unmix. VASP then calculated the cells in r²SCAN+rVV10 at one k-point, without spin. A cell counts as relaxed if no force is over 0.15 eV/Å. A learned potential proposes how the ions follow a strain or a field, and directions in which it slides are pinned. That can leave one cell's modulus a fifth too high. The moduli are Voigt's averages, an upper bound. Neighbours are counted within 1.32 times the cation's usual distance to its three nearest anions, and their means are over the cations. The mean bond length averages each kind of bond's median. The formation energy is from the elements' crystals and molecules, whose runs had their own cutoff and k-meshes, with no correction. The electrons' responses are plain r²SCAN's. The spectrum is of independent electrons on a finer mesh, with the empty bands raised by HSE06's shift. Tauc's line is fitted where α is 30,000 to 200,000 per cm, and no gap is given where it ends well below the cells' lowest transitions. The index is at 633 nm, from ε∞ in a finite field, with that spectrum's dispersion.", "check_against_measurements": {"summary": "Against measurements on dense films and bulk glasses of oxides and oxynitrides, this method's mean error, and its root-mean-square error in a change, were: density 1% low and 5% (45 cases); Young's modulus 18% low and 21% (29 cases); index 1% high and 3% (34 cases); dielectric constant κ 3% low and 37% (76 cases); Tauc gap 13% low and 23% (31 cases, and 1 with no value). Over amorphous materials of all sorts, they were 1% high and 2% for 50 bond lengths, and 1% high and 13% for 53 coordination numbers. No formation energy or thermal conductivity was compared.", "properties": {"density": {"bar": "met", "least_change_taken_as_resolved": "12%"}, "Young's modulus": {"bar": "missed, with an error in a change of 21% (23% among films), against a bar of 11% and 64% for predicting no change", "least_change_taken_as_resolved": "26%"}, "refractive index": {"bar": "missed, with an error in a change of 4.1% among films, against a bar of 3.5% and 19% for predicting no change", "least_change_taken_as_resolved": "7%"}, "dielectric constant κ": {"bar": "missed, with an error in a change of 37% (45% among films), against a bar of 15% and 90% for predicting no change", "least_change_taken_as_resolved": "57%"}, "mean bond length": {"bar": "missed, with an error in a change of 2.7% among films, against a bar of 2% and 22% for predicting no change", "least_change_taken_as_resolved": "4%"}, "mean coordination number": {"bar": "missed, with an error in a change of 13% (15% among films), against a bar of 10% and 69% for predicting no change", "least_change_taken_as_resolved": "17%"}}}, "atoms_in_the_cell": {"Ga": 30, "O": 59, "Sn": 7}, "density_g_per_cm3": 5.791, "youngs_modulus_gpa": 139.533, "mean_coordination": 5.081, "mean_bond_length_angstrom": 1.951, "formation_energy_ev_per_atom": -1.962, "bulk_modulus_gpa": 129.459, "shear_modulus_gpa": 52.839, "failures": [], "structure_from_the_learned_potential": {"cubic_cell_side_angstrom": 10.371, "positions_angstrom": {"Ga": [[10.226, 7.741, 9.217], [2.161, 10.171, 8.35], [2.642, 8.786, 3.513], [7.763, 5.474, 9.612], [8.166, 8.385, 6.659], [6.033, 4.074, 1.608], [4.918, 7.222, 2.6], [7.263, 1.114, 6.832], [8.41, 6.416, 1.984], [1.804, 0.122, 5.663], [3.399, 5.664, 0.166], [9.487, 0.391, 9.19], [9.836, 4.634, 3.97], [9.934, 7.949, 4.435], [3.333, 3.639, 2.856], [7.645, 8.328, 10.347], [7.271, 9.178, 3.337], [2.551, 2.665, 7.933], [0.442, 4.56, 9.538], [2.774, 7.534, 7.701], [5.461, 9.854, 8.392], [4.703, 3.572, 5.701], [6.989, 0.896, 0.832], [2.007, 1.756, 0.518], [0.238, 5.778, 6.626], [6.719, 2.602, 4.061], [1.187, 6.029, 2.036], [10.082, 2.619, 6.846], [9.515, 1.302, 4.18], [2.846, 5.83, 4.927]], "O": [[7.266, 8.06, 1.79], [8.987, 6.889, 0.033], [2.819, 1.948, 2.302], [8.404, 9.031, 4.833], [6.819, 7.127, 9.166], [6.853, 9.707, 7.049], [4.093, 3.547, 7.434], [9.877, 5.074, 1.994], [1.747, 8.294, 9.28], [0.787, 3.107, 0.534], [10.275, 6.032, 8.385], [0.948, 3.537, 7.943], [7.246, 5.316, 1.01], [1.683, 10.361, 1.087], [3.2, 10.288, 4.491], [4.709, 5.778, 5.914], [1.494, 5.8, 0.097], [9.027, 4.08, 9.818], [1.715, 7.953, 1.858], [0.338, 1.301, 5.602], [9.88, 4.222, 5.851], [4.243, 7.259, 0.841], [7.579, 3.117, 2.478], [6.636, 9.866, 9.983], [8.84, 1.585, 7.773], [5.219, 1.758, 4.971], [6.471, 4.022, 5.252], [9.72, 7.672, 2.634], [6.451, 4.645, 8.437], [8.741, 1.367, 0.376], [9.118, 0.155, 2.815], [4.006, 9.452, 2.25], [7.084, 6.836, 6.517], [6.173, 2.432, 0.353], [5.984, 7.954, 3.987], [5.818, 1.43, 8.008], [0.979, 5.845, 4.014], [1.862, 9.057, 6.874], [3.434, 7.21, 3.865], [3.233, 2.388, 9.626], [10.049, 2.851, 3.29], [4.714, 4.413, 0.247], [6.404, 0.404, 2.635], [9.731, 7.266, 6.061], [8.306, 5.826, 3.866], [5.078, 2.925, 2.801], [3.16, 3.983, 4.685], [0.901, 0.886, 9.112], [9.54, 9.283, 0.128], [2.841, 5.144, 2.053], [9.254, 8.991, 8.133], [3.761, 10.048, 9.42], [3.667, 6.138, 8.706], [7.95, 1.662, 5.151], [2.024, 6.268, 6.511], [4.569, 8.286, 7.623], [0.909, 9.263, 4.101], [5.517, 5.508, 2.992], [2.665, 1.106, 7.035]], "Sn": [[4.416, 0.917, 3.222], [6.477, 6.028, 4.753], [3.049, 8.856, 0.517], [9.275, 3.143, 1.309], [0.1, 9.4, 1.894], [5.225, 3.095, 9.113], [5.492, 6.425, 7.782]]}}, "structure_relaxed_by_dft": {"cubic_cell_side_angstrom": 10.35, "positions_angstrom": {"Ga": [[10.208, 7.72, 9.21], [2.158, 10.145, 8.324], [2.656, 8.753, 3.502], [7.76, 5.459, 9.565], [8.156, 8.367, 6.649], [6.024, 4.07, 1.609], [4.985, 7.259, 2.562], [7.231, 1.113, 6.817], [8.379, 6.399, 1.977], [1.803, 0.115, 5.64], [3.387, 5.656, 0.169], [9.464, 0.387, 9.17], [9.81, 4.619, 3.958], [9.939, 7.899, 4.435], [3.316, 3.624, 2.848], [7.619, 8.312, 10.327], [7.291, 9.177, 3.349], [2.545, 2.653, 7.909], [0.442, 4.54, 9.518], [2.761, 7.511, 7.68], [5.441, 9.843, 8.368], [4.692, 3.559, 5.696], [6.984, 0.893, 0.843], [2.006, 1.744, 0.509], [0.229, 5.741, 6.621], [6.714, 2.597, 4.053], [1.178, 6.024, 2.029], [10.043, 2.607, 6.834], [9.493, 1.282, 4.173], [2.856, 5.825, 4.918]], "O": [[7.182, 8.033, 1.793], [8.963, 6.871, 0.052], [2.822, 1.922, 2.296], [8.427, 9.038, 4.842], [6.809, 7.122, 9.13], [6.831, 9.682, 7.036], [4.081, 3.559, 7.426], [9.855, 5.06, 1.994], [1.742, 8.287, 9.261], [0.797, 3.11, 0.538], [10.203, 6.008, 8.378], [0.944, 3.543, 7.913], [7.226, 5.307, 0.986], [1.677, 10.334, 1.089], [3.222, 10.252, 4.487], [4.69, 5.773, 5.898], [1.479, 5.81, 0.08], [9.004, 4.048, 9.797], [1.709, 7.933, 1.847], [0.338, 1.292, 5.598], [9.828, 4.201, 5.834], [4.246, 7.252, 0.818], [7.576, 3.124, 2.475], [6.618, 9.858, 9.964], [8.804, 1.581, 7.77], [5.208, 1.748, 4.979], [6.463, 4.022, 5.242], [9.671, 7.673, 2.624], [6.433, 4.63, 8.408], [8.741, 1.361, 0.381], [9.065, 0.152, 2.793], [4.025, 9.432, 2.23], [7.073, 6.813, 6.51], [6.171, 2.429, 0.353], [5.994, 7.964, 4.017], [5.789, 1.435, 7.997], [0.96, 5.878, 4.017], [1.846, 9.02, 6.842], [3.46, 7.184, 3.834], [3.238, 2.378, 9.604], [10.046, 2.829, 3.278], [4.696, 4.397, 0.257], [6.395, 0.417, 2.647], [9.714, 7.249, 6.076], [8.288, 5.828, 3.865], [5.07, 2.919, 2.804], [3.137, 3.964, 4.678], [0.904, 0.897, 9.092], [9.51, 9.262, 0.145], [2.823, 5.13, 2.042], [9.233, 8.981, 8.13], [3.755, 10.04, 9.408], [3.66, 6.122, 8.688], [7.938, 1.657, 5.146], [2.017, 6.226, 6.51], [4.549, 8.279, 7.6], [0.908, 9.255, 4.072], [5.523, 5.513, 2.976], [2.685, 1.095, 7.005]], "Sn": [[4.417, 0.91, 3.223], [6.458, 6.025, 4.749], [3.046, 8.84, 0.511], [9.262, 3.132, 1.303], [0.097, 9.386, 1.9], [5.211, 3.092, 9.099], [5.476, 6.415, 7.765]]}}, "run_times": ["melt and quench on the learned potential PET-MAD-S 1.6 (with VASP's single points, to correct its pressure), 6 runs (96 to 99 atoms): 1,742 to 4,107 s each on 16 vCPUs (AMD EPYC, Intel Xeon).", "r²SCAN+rVV10 relaxation in VASP, 6 runs (96 to 99 atoms): 657 to 2,600 s each on 16 vCPUs (AMD EPYC, Intel Xeon).", "r²SCAN response to a field in VASP, 4 runs (96 to 99 atoms): 1,254 to 2,542 s each on 16 vCPUs (AMD EPYC, Intel Xeon).", "r²SCAN+rVV10 force constants in VASP, 4 runs (96 to 99 atoms): 1,298 to 2,146 s each on 16 vCPUs (AMD EPYC, Intel Xeon).", "r²SCAN+rVV10 elastic constants in VASP, 6 runs (96 to 99 atoms): 1,683 to 4,607 s each on 16 vCPUs (AMD EPYC, Intel Xeon).", "HSE06 levels in VASP, 4 runs (96 to 99 atoms): 264 to 451 s each on 16 vCPUs (AMD EPYC, Intel Xeon).", "r²SCAN optical spectrum in VASP, 4 runs (96 to 99 atoms): 1,342 to 2,562 s each on 16 vCPUs (AMD EPYC, Intel Xeon)."]}